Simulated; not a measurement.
{"formula": "Fe2HfIn", "space_group": "Pmma", "property": "orbital make-up of the electronic states", "method": {"name": "r²SCAN, with Löwdin's projections of the states", "program": "our DFT code", "known_error": "In our tests on 61 crystals, our DFT code and VASP agreed within 0.05 eV on a centre and 1 point on a share nine times in ten, but another choice of orbitals often changes a share by 10 to 60% of itself, and typically moves a centre by 0.1 eV, or by 0.3 for an early metal's d and 0.7 for a metal's p."}, "notes": ["Our DFT code projects the states on free atoms' orbitals, made orthogonal by Löwdin's method, and our own script averages over energy, so counts and shares are approximate.", "A shell's centre is the mean energy of the middle 80% of its filled states, over all its element's atoms, and its marks are the means around their 10% and 90% points. Its count includes its share of the bonds, so a formally empty shell has one too.", "Energies are from the Fermi level, and states are counted down to −12 eV, or −17 for Hf 5d, In 5s and In 5p. A shell may have gaps between its marks, so its centre is a mean and needn't be a level. Weight in a distant band can pull a mark far out, and the centre too.", "Densities of states are of both spins, and are converged to about 5%, except beside narrow peaks and in dips. Those at the Fermi level are averaged over about 0.1 eV, so beside a steep edge they take in its tail.", "The rest of the states lies in shells that aren't named, such as most elements' outer s, or in no orbital, as between the atoms. Most metals' empty p shells aren't projected on, so their neighbours' counts and shares take in part of that weight.", "These states are calculated without spin–orbit coupling, which would split Hf 5d and In 5p.", "The remaining notes are on the crystal's structure and ground state.", "r²SCAN puts the magnetic metals Cr, Fe and Co too low in energy beside many of their compounds, so one that has been made can seem unstable, most of all where that element is among its competing phases.", "r²SCAN can give a metal moments that are too large, or that the real one lacks, and can choose the wrong order."], "structure": {"cell": {"a": 4.926, "b": 3.936, "c": 6.904}, "sites": [["Fe", "2a", 0, 0, 0], ["Fe", "2f", 0.25, 0.5, 0.0986], ["Hf", "2f", 0.25, 0.5, 0.7253], ["In", "2e", 0.25, 0, 0.3666]], "relaxed_in": "r²SCAN", "starting_structure": "a calculated one from the Alexandria database"}, "values": {"filled_shells": {"Fe 3d": {"electrons_per_atom": 6.8, "centre_eV": -2.52, "lower_mark_eV": -4.4, "upper_mark_eV": -0.9}, "Hf 5d": {"electrons_per_atom": 3.1, "centre_eV": -2.31, "lower_mark_eV": -5.3, "upper_mark_eV": -0.5}, "In 5s": {"electrons_per_atom": 1.1, "centre_eV": -6.49, "lower_mark_eV": -8.7, "upper_mark_eV": -2.7}, "In 5p": {"electrons_per_atom": 2.5, "centre_eV": -3.24, "lower_mark_eV": -6.7, "upper_mark_eV": -0.8}}, "states_at_the_fermi_level_per_eV_per_atom": 0.53, "mean_states_per_eV_per_atom_in_ranges_from_the_fermi_level": {"−1.5 to 0 eV": 0.85, "−0.3 to 0 eV": 0.58, "0 to 0.3 eV": 0.53, "0 to 1.5 eV": 0.73}, "shares_at_the_fermi_level_percent": {"Fe 3d": 49, "Hf 5d": 27, "In 5p": 12, "In 5s": 2, "the rest": 11}, "states_at_the_fermi_level_per_eV_per_atom_of_its_element": {"Fe 3d": 0.52, "Hf 5d": 0.57, "In 5s": 0.036, "In 5p": 0.25}}, "ground_state": {"method": "r²SCAN", "program": "our DFT code", "energy_above_hull_meV_per_atom": 102, "magnetic_order": "antiferromagnetic"}, "notes_on_the_results": {"notes": ["Within 1.5 eV of the Fermi level the density of states, per eV and atom and averaged over about 0.1 eV, is highest (1.20) at the lower end of that range. Within 1.5 eV of the Fermi level it is lowest (0.45) at +0.45 eV."]}, "run_times": {"this_property": ["Our DFT code, r²SCAN single point with density of states (16 atoms, 189 k-points, 1,105-point k-mesh for the density of states, spin-polarised): 94 s on 16 vCPUs (Intel Xeon)."]}}